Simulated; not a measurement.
{"formula": "Ca4RhAg", "space_group": "C2/c", "property": "plasma frequency and Fermi velocity", "method": {"name": "r²SCAN", "program": "The DFT code and BoltzTraP2 26.3.1", "known_error": "In our tests on 28 metals, its plasma frequencies missed the measured ones by 13% in the median and were mostly too high, most of all in the magnets Fe and FeSn, at 1.7 and 2.6 times the measured."}, "notes": ["BoltzTraP2 interpolated the bands from 455 irreducible k-points. The sums over the Fermi surface are at 300 K, without spin–orbit coupling. The plasma frequency is Drude's, unscreened. All electrons are taken to have one mean free path λ, which isn't calculated. Correlations that make electrons heavier are left out."], "values": {"plasma_frequency_eV": 2.82, "rms_fermi_velocity_1e5_m_per_s": 3.94, "resistivity_times_mean_free_path_1e-16_ohm_m2": 25.8, "lowest_plasma_frequency_eV": 2.57, "highest_plasma_frequency_eV": 3.2, "resistivity_times_mean_free_path_along_best_axis_1e-16_ohm_m2": 20.3, "resistivity_times_mean_free_path_along_worst_axis_1e-16_ohm_m2": 31.2}, "structure": {"cell": {"a": 9.346, "b": 13.703, "c": 6.463, "beta": 122.2}, "sites": [["Ca", "8f", 0.1176, 0.1711, 0.0898], ["Ca", "8f", 0.2111, 0.4386, 0.2854], ["Rh", "4e", 0, 0.0008, 0.25], ["Ag", "4e", 0, 0.6369, 0.25]], "relaxed_in": "r²SCAN", "starting_structure": "a calculated one from the Alexandria database"}, "ground_state": {"method": "r²SCAN", "program": "dft", "energy_above_hull_meV_per_atom": 0, "magnetic_order": "none"}, "notes_on_the_results": {"notes": ["The plasma frequency is 3.20 eV at 2° from the normal to the ab plane, 2.66 along b and 2.57 at 2° from a, with a root mean square of 2.82. On their own k-mesh, these sums have 0.57 states per eV and atom at the Fermi level.", "The resistivity times λ is 20.3 × 10⁻¹⁶ Ω m² at 12° from the normal to the ab plane, 28.4 along b and 31.2 at 12° from a, with a harmonic mean of 25.8."]}, "run_times": {"this_property": ["r²SCAN single point with band energies, 5 runs (12 atoms, 120 k-points): from 14 s (bands at 72 k-points) to 29 s (bands at 320 k-points) on 16 vCPUs (AMD EPYC), summing to 2.0 min.", "BoltzTraP2, band interpolation and Boltzmann transport, 3 runs (12 atoms, 7 bands): from 3 s (72 irreducible k-points) to 3 s (455 irreducible k-points) on 4 vCPUs (AMD EPYC), summing to 9 s.", "Together these used 33 vCPU-minutes."]}}